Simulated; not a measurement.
{"film": "amorphous Ga–Zn oxide (Ga:Zn = 2:1)", "defect": "none", "method": "Plane-wave PAW DFT in VASP 6.6.1, with the potentials In_d, Ga_d_GW, Zn, O and H, at 450 eV, in a periodic amorphous cell of about 72 metal atoms, made self-consistent at the one k-point (¼, ¼, ¼). Each run begins with a rough one in PBEsol, which in a charged cell gives a BRMIX warning, as it starts from neutral atoms. Every run is a single point at a structure that r²SCAN relaxed in our DFT code, in a cell that a learned potential had quenched. r²SCAN and LAK are meta-GGAs, and HSE06 is a screened hybrid. A quadrupole coupling, as NMR sees it, is C_Q = eQV_zz/h, where V_zz is the largest principal value in size of the electric field gradient at the nucleus, with the atoms at rest and no spin. η is that tensor's asymmetry, from 0 to 1, and near 1 the sign of C_Q means little. Q is 2.85783 for ²H, −25.58 for ¹⁷O, 772 for ¹¹⁵In, 107 for ⁷¹Ga and 122 for ⁶⁷Zn, in mb (Pyykkö, Mol. Phys. 116, 1328, 2018), the last good to 8%. The cores are frozen, so their polarisation is left out. Semicore r²SCAN frees the s and p shells under the metals' d shells, with their _sv_GW potentials at 520 eV. In, Ga and Zn count as bonded to O within 2.65, 2.35 and 2.5 Å, and to H within 2.45, 2.2 and 2.25, and H to O within 1.3.", "film's_making": "The film is modelled by 8 cubic, periodic and stoichiometric cells of 168 atoms, with no surface and no hydrogen of their own. A learned potential cooled each from a melt, at 10 K/ps from 1,900 to 700 K, at no pressure. r²SCAN relaxed the cells to zero pressure, though a cube keeps a shear stress of about 1 GPa, and aged them: it put a vacancy (neutral, and +2) or a proton at each O, or a hydride beside each metal atom, relaxed, undid that and relaxed again, and kept any form that was over 0.04 eV lower with no O–O or metal–metal bond. A wider search can still find lower ones. A sputtered or ALD film isn't made so, and its structure may differ.", "known_errors": "Against PySCF's r²SCAN with all electrons in 11 small molecules, the gradients at In, Ga and Zn were on average 10 to 12% too small with the usual potentials, and 2 to 4% with semicore ones, which free the next s and p shells. With either they were about 4% too small at O, and 3% too large at H. In four cells of amorphous InGaZnO₄, semicore potentials raised In's by 10%, Ga's by 9% and Zn's by 4%. No value here is corrected for that. In five defects' cells with the usual potentials, a cutoff of 600 eV or four k-points moved an element's in r²SCAN by under 1% on average. No larger cell was tried, and no second code has repeated a film.", "lab_check": "Against seven measured couplings of Zn, Ga and O in crystalline oxides and hydroxides, r²SCAN's median miss was 20%, which misses our bar of 15%, LAK's 20% and HSE06's 18%. r²SCAN's were 20 to 26% too small at three Ga, 43% at the one Zn, and up to 17% too large at three O. With semicore potentials, which we tried afterwards, its median miss was 18%. We found none at In or H, or in a film.", "series": "Quadrupole couplings: perfect cells of amorphous Ga–Zn oxide (Ga:Zn = 2:1)", "cell": {"name": "cell 8", "atoms": "Ga48 Zn24 O96", "side_Å": 12.94, "film's_density_g/cm³": 5.08}, "⁷¹Ga": {"columns": "the atom (and its neighbours), its shortest and longest bonds in Å, C_Q in MHz in r²SCAN, LAK, HSE06 and semicore r²SCAN, and η in r²SCAN", "rows": ["0 (5 O) 1.87 2.03 -9.7 -9.8 -10.1 -10.3 0.66", "1 (4 O) 1.84 1.90 19.4 19.2 20.0 21.3 0.25", "2 (5 O) 1.88 1.96 -16.3 -16.3 -17.0 -18.0 0.67", "3 (4 O) 1.86 1.90 18.2 18.0 18.7 19.7 0.59", "4 (4 O) 1.85 1.90 -15.7 -15.8 -16.5 -18.0 0.63", "5 (4 O) 1.80 1.99 24.0 24.4 24.7 25.6 0.79", "6 (5 O) 1.84 2.30 -14.6 -14.6 -15.2 -15.7 0.69", "7 (4 O) 1.83 1.84 -5.3 -5.3 -5.6 -5.8 0.85", "8 (4 O) 1.81 1.90 13.6 13.7 14.3 14.8 0.75", "9 (4 O) 1.83 1.91 21.3 21.5 21.8 24.2 0.52", "10 (4 O) 1.79 1.86 15.4 15.3 15.8 16.7 0.88", "11 (4 O) 1.81 1.91 18.6 18.5 19.3 20.1 0.42", "12 (5 O) 1.85 1.97 -11.5 -11.6 -12.0 -11.8 0.58", "13 (4 O) 1.84 1.95 15.5 15.8 16.0 16.8 0.66", "14 (4 O) 1.82 1.91 15.4 15.3 15.9 16.5 0.57", "15 (4 O) 1.82 1.85 -7.6 -7.5 -8.0 -8.4 0.29", "16 (4 O) 1.82 1.86 12.5 12.6 13.0 13.3 0.56", "17 (4 O) 1.78 1.87 14.7 14.7 15.0 16.0 0.07", "18 (4 O) 1.84 1.87 14.0 13.8 14.4 15.5 0.48", "19 (4 O) 1.82 1.86 16.9 16.8 17.6 17.8 0.28", "20 (4 O) 1.82 1.88 -18.7 -18.9 -19.8 -20.9 0.51", "21 (4 O) 1.83 1.88 9.6 9.8 10.1 10.8 0.75", "22 (4 O) 1.82 1.91 18.6 18.7 19.3 20.0 0.38", "23 (4 O) 1.80 1.88 -18.3 -18.3 -19.2 -20.4 0.24", "24 (4 O) 1.81 1.92 -23.3 -23.4 -24.3 -25.5 0.55", "25 (4 O) 1.83 1.95 25.7 25.7 26.7 28.2 0.67", "26 (4 O) 1.82 1.89 17.8 17.7 18.4 19.6 0.31", "27 (4 O) 1.82 1.86 -11.1 -11.0 -11.5 12.5 0.97", "28 (4 O) 1.83 1.89 19.1 19.0 19.7 21.0 0.12", "29 (5 O) 1.84 2.04 11.3 11.5 -11.8 -12.1 0.99", "30 (4 O) 1.85 1.91 23.1 23.2 23.9 25.2 0.06", "31 (5 O) 1.84 2.00 14.9 15.0 15.4 16.4 0.75", "32 (4 O) 1.82 1.87 -14.5 -14.5 -15.0 -15.9 0.66", "33 (5 O) 1.84 2.10 -18.4 -18.6 -19.2 -20.0 0.24", "34 (4 O) 1.80 1.92 29.5 29.3 30.4 32.1 0.58", "35 (4 O) 1.82 1.86 -14.6 -14.7 -15.4 -15.6 0.59", "36 (4 O) 1.82 1.88 -13.5 -13.5 -14.1 -15.0 0.93", "37 (4 O) 1.83 1.88 14.9 14.9 15.4 16.5 0.56", "38 (4 O) 1.83 1.85 10.4 10.4 10.7 11.5 0.68", "39 (4 O) 1.81 1.90 -9.1 -9.1 -9.6 -9.8 0.77", "40 (4 O) 1.85 1.89 13.7 13.8 13.9 14.3 0.39", "41 (4 O) 1.82 1.90 14.7 14.8 15.2 15.9 0.50", "42 (4 O) 1.83 1.86 10.0 10.2 10.3 11.3 0.57", "43 (5 O) 1.84 2.07 -7.9 -8.1 -8.3 -8.7 0.71", "44 (5 O) 1.87 2.16 -3.2 -3.4 -3.4 -3.2 0.30", "45 (4 O) 1.81 1.86 9.7 9.7 9.9 10.8 0.94", "46 (5 O) 1.89 2.00 16.4 16.4 16.9 17.8 0.71", "47 (4 O) 1.81 1.87 11.7 11.6 12.1 12.6 0.93"], "mean_size_of_C_Q_MHz": {"all": {"r²SCAN": 15.1, "LAK": 15.1, "HSE06": 15.6, "semicore r²SCAN": 16.4}, "the 38 with 4 O": {"r²SCAN": 15.8, "LAK": 15.8, "HSE06": 16.3, "semicore r²SCAN": 17.2}, "the 10 with 5 O": {"r²SCAN": 12.4, "LAK": 12.5, "HSE06": 12.9, "semicore r²SCAN": 13.4}}}, "⁶⁷Zn": {"columns": "the atom (and its neighbours), its shortest and longest bonds in Å, C_Q in MHz in r²SCAN, LAK, HSE06 and semicore r²SCAN, and η in r²SCAN", "rows": ["48 (4 O) 1.95 2.19 26.1 26.7 26.6 27.4 0.73", "49 (4 O) 1.91 2.09 31.6 32.1 32.0 32.7 0.15", "50 (3 O) 1.86 1.90 58.2 59.0 58.4 59.5 0.16", "51 (4 O) 1.90 2.06 -14.2 -14.4 -14.8 -14.4 0.92", "52 (4 O) 1.92 2.01 20.3 20.7 20.6 20.3 0.22", "53 (4 O) 1.90 2.09 25.3 25.8 25.8 26.3 0.83", "54 (3 O) 1.86 1.93 49.8 50.3 50.7 51.6 0.48", "55 (4 O) 1.91 2.06 36.5 37.0 36.5 37.2 0.09", "56 (4 O) 1.87 1.99 20.2 20.5 -20.6 -21.1 0.95", "57 (4 O) 1.85 2.09 -26.7 -26.8 -27.6 -26.5 0.42", "58 (3 O) 1.85 1.93 47.4 48.1 48.1 49.2 0.65", "59 (4 O) 1.88 2.09 22.6 22.9 23.0 23.0 0.79", "60 (4 O) 1.89 2.00 20.3 20.5 20.7 20.8 0.90", "61 (4 O) 1.92 2.09 22.2 22.6 22.8 23.2 0.04", "62 (4 O) 1.93 2.03 10.9 11.0 11.0 12.3 0.04", "63 (4 O) 1.93 2.11 20.4 20.7 20.8 20.3 0.25", "64 (4 O) 1.91 2.05 -20.0 -20.1 -20.7 -19.7 0.91", "65 (4 O) 1.91 2.07 -14.6 -14.8 -15.0 -14.8 0.44", "66 (4 O) 1.97 1.98 -9.4 -9.5 -9.6 -10.4 0.61", "67 (4 O) 1.93 1.99 -11.0 -11.2 -11.4 11.8 0.95", "68 (5 O) 1.93 2.37 31.6 32.2 31.6 33.4 0.27", "69 (4 O) 1.92 2.05 24.1 24.6 24.6 23.7 0.35", "70 (4 O) 1.90 1.97 19.0 19.3 19.3 19.5 0.18", "71 (4 O) 1.93 2.04 -19.7 -20.0 -20.5 -20.7 0.63"], "mean_size_of_C_Q_MHz": {"all": {"r²SCAN": 25.1, "LAK": 25.4, "HSE06": 25.5, "semicore r²SCAN": 25.8}, "the 3 with 3 O": {"r²SCAN": 51.8, "LAK": 52.5, "HSE06": 52.4, "semicore r²SCAN": 53.4}, "the 20 with 4 O": {"r²SCAN": 20.8, "LAK": 21.1, "HSE06": 21.2, "semicore r²SCAN": 21.3}}}, "¹⁷O": {"columns": "the atom (and its neighbours), its shortest and longest bonds in Å, C_Q in MHz in r²SCAN, LAK, HSE06 and semicore r²SCAN, and η in r²SCAN", "rows": ["72 (Ga2Zn) 1.81 2.04 5.17 4.86 5.34 5.18 0.75", "73 (Ga3) 1.84 1.91 5.20 4.90 5.35 5.21 0.51", "74 (Ga2Zn) 1.87 2.00 2.73 2.50 2.91 2.74 0.63", "75 (GaZn3) 1.93 2.09 -1.41 -1.28 -1.48 -1.41 0.82", "76 (Ga2Zn) 1.79 1.94 5.10 4.68 5.29 5.11 0.45", "77 (Ga2Zn) 1.86 2.09 5.63 5.19 5.84 5.65 0.79", "78 (Ga2Zn) 1.84 1.96 2.57 2.42 2.67 2.57 0.54", "79 (Ga2Zn) 1.83 1.96 5.52 5.14 5.72 5.54 0.72", "80 (Ga2Zn) 1.83 2.01 5.00 4.62 5.19 5.01 0.89", "81 (GaZn2) 1.80 1.93 -3.84 -3.53 -4.02 -3.86 0.95", "82 (Ga2Zn) 1.82 1.90 5.52 5.13 5.71 5.53 0.31", "83 (Ga3) 1.83 1.98 4.40 4.08 4.62 4.42 0.73", "84 (Ga2Zn) 1.81 2.06 4.93 4.47 5.18 4.94 0.78", "85 (Ga3) 1.91 1.93 6.27 5.97 6.41 6.28 0.34", "86 (Ga2Zn) 1.84 2.07 -4.91 -4.64 -5.10 -4.92 0.91", "87 (Ga3) 1.81 2.07 -5.44 -5.15 -5.64 -5.46 0.98", "88 (Ga2Zn) 1.84 1.92 5.61 5.10 5.85 5.62 0.20", "89 (Ga2Zn) 1.83 1.97 5.43 4.95 5.67 5.44 0.69", "90 (Ga2Zn) 1.85 2.00 5.92 5.46 6.12 5.92 0.24", "91 (Ga2Zn) 1.83 1.93 4.72 4.44 4.89 4.73 0.44", "92 (Ga3) 1.84 1.93 5.12 4.70 5.37 5.14 0.60", "93 (GaZn2) 1.84 1.93 4.99 4.66 5.16 5.00 0.45", "94 (Ga3) 1.84 2.00 4.37 4.04 4.58 4.39 0.50", "95 (Ga2Zn) 1.84 1.94 4.39 4.11 4.56 4.42 0.54", "96 (Ga3) 1.86 1.90 5.35 4.96 5.57 5.37 0.23", "97 (Ga2Zn) 1.82 2.05 4.88 4.46 5.08 4.88 0.91", "98 (Ga3) 1.81 1.92 5.94 5.59 6.12 5.96 0.30", "99 (Ga2Zn) 1.82 2.06 -5.32 -5.00 -5.52 -5.34 0.96", "100 (Ga2Zn) 1.82 1.92 5.33 4.85 5.54 5.34 0.22", "101 (Ga3) 1.82 2.00 4.73 -4.41 4.92 4.74 0.97", "102 (Ga2Zn2) 1.87 2.37 4.03 3.74 4.18 4.04 0.86", "103 (Ga3) 1.78 1.96 4.89 4.51 5.11 4.91 0.65", "104 (Ga3) 1.86 1.88 5.51 5.06 5.75 5.52 0.07", "105 (Ga2Zn) 1.84 1.97 5.17 4.87 5.34 5.18 0.29", "106 (Ga2Zn) 1.87 2.02 3.31 3.22 3.37 3.31 0.95", "107 (Ga2Zn) 1.82 1.93 4.05 3.79 4.16 4.06 0.29", "108 (Ga3) 1.84 1.96 4.73 4.37 4.96 4.75 0.65", "109 (Ga3) 1.84 1.90 4.34 4.07 4.50 4.36 0.53", "110 (Ga3) 1.86 1.95 7.00 6.64 7.16 7.01 0.39", "111 (Ga2Zn) 1.84 2.04 5.23 4.78 5.46 5.24 0.56", "112 (GaZn2) 1.85 1.94 4.93 4.66 5.06 4.92 0.43", "113 (Ga2Zn3) 1.93 2.30 1.89 1.89 1.90 1.89 0.80", "114 (Ga2Zn) 1.84 2.03 5.42 5.08 5.58 5.42 0.75", "115 (Ga2Zn) 1.87 1.99 4.47 4.15 4.66 4.48 0.80", "116 (Ga2Zn) 1.83 1.91 5.41 4.98 5.61 5.42 0.52", "117 (GaZn3) 1.84 2.27 2.65 2.44 2.79 2.65 0.48", "118 (Ga2Zn) 1.85 1.99 -5.81 -5.45 -6.05 -5.84 0.98", "119 (Ga3) 1.86 1.92 6.27 5.86 6.46 6.29 0.05", "120 (Ga2Zn) 1.84 1.85 5.16 4.71 5.35 5.18 0.34", "121 (Ga2Zn) 1.82 1.98 5.29 4.90 5.49 5.29 0.21", "122 (Ga2Zn) 1.84 1.95 5.20 4.84 5.42 5.21 0.19", "123 (Ga3) 1.81 2.16 4.79 4.40 5.01 4.81 0.60", "124 (Ga2Zn) 1.85 1.88 4.55 4.24 4.68 4.56 0.31", "125 (GaZn2) 1.82 1.95 4.91 4.49 5.10 4.91 0.21", "126 (GaZn2) 1.84 1.97 3.58 3.38 3.70 3.58 0.65", "127 (GaZn2) 1.83 1.95 5.19 4.92 5.35 5.19 0.53", "128 (Ga2Zn) 1.85 1.92 4.99 4.70 5.16 5.00 0.72", "129 (Ga2Zn) 1.85 1.98 4.17 3.90 4.30 4.18 0.15", "130 (Ga3) 1.82 1.97 6.07 5.66 6.25 6.09 0.30", "131 (Ga2Zn) 1.89 1.90 5.57 5.38 5.67 5.58 0.36", "132 (Ga2Zn) 1.83 1.98 -5.65 -5.37 -5.85 -5.67 0.90", "133 (Ga2Zn) 1.83 2.01 5.95 5.48 6.16 5.96 0.26", "134 (Ga2) 1.80 1.82 5.05 4.86 5.19 5.05 0.65", "135 (Ga2Zn2) 1.90 2.09 -2.09 -2.05 -2.15 -2.10 0.84", "136 (Ga2Zn2) 1.89 2.05 -2.83 -2.65 -2.94 -2.84 0.69", "137 (Ga2Zn) 1.82 1.97 5.15 4.77 5.33 5.16 0.84", "138 (Ga2Zn2) 1.93 2.08 2.53 2.44 2.58 2.53 0.27", "139 (Ga3) 1.88 1.91 5.30 5.03 5.46 5.32 0.43", "140 (Ga2Zn) 1.82 1.98 5.99 5.61 6.16 6.00 0.64", "141 (Ga2Zn) 1.84 1.96 5.58 5.18 5.77 5.60 0.25", "142 (Ga3) 1.86 1.88 5.96 5.48 6.20 5.98 0.20", "143 (Ga2Zn) 1.83 1.96 -4.78 -4.58 -4.94 -4.80 0.77", "144 (Ga2Zn) 1.83 1.98 5.48 5.13 5.65 5.49 0.69", "145 (Ga2Zn) 1.83 1.93 5.27 4.84 5.46 5.29 0.24", "146 (Ga2Zn) 1.85 1.93 5.38 5.01 5.56 5.38 0.62", "147 (Ga2Zn) 1.85 1.88 5.47 5.05 5.66 5.49 0.43", "148 (Ga2Zn) 1.83 2.09 -4.60 -4.38 -4.77 -4.62 0.37", "149 (GaZn2) 1.87 1.95 5.19 4.81 5.35 5.19 0.17", "150 (Ga2Zn) 1.84 1.91 5.01 4.64 5.21 5.02 0.66", "151 (Ga3) 1.84 1.94 5.22 4.89 5.43 5.24 0.51", "152 (GaZn2) 1.80 1.95 4.85 4.44 5.03 4.86 0.63", "153 (GaZn2) 1.87 1.96 -3.81 -3.59 -3.95 -3.82 0.91", "154 (Ga2Zn) 1.85 2.00 5.00 -4.75 5.22 5.01 0.99", "155 (GaZn2) 1.85 1.99 -3.34 -3.12 -3.49 -3.35 0.45", "156 (Ga2Zn2) 1.94 2.04 -2.21 -2.12 -2.25 -2.21 0.80", "157 (Ga2Zn) 1.82 1.91 4.46 4.15 4.65 4.47 0.46", "158 (Ga2Zn) 1.84 1.93 5.28 4.88 5.51 5.30 0.73", "159 (Ga2Zn) 1.82 1.88 5.71 5.39 5.88 5.72 0.20", "160 (Ga2Zn) 1.84 1.89 4.68 4.33 4.88 4.68 0.21", "161 (Ga3) 1.81 1.97 4.71 4.25 4.94 4.72 0.45", "162 (Ga2Zn) 1.82 1.97 5.95 5.56 6.14 5.96 0.51", "163 (Ga2Zn) 1.83 2.05 4.75 -4.46 4.93 4.76 0.97", "164 (Ga3) 1.86 1.88 5.25 4.85 5.45 5.27 0.02", "165 (Ga2Zn) 1.87 2.02 6.23 5.87 6.40 6.24 0.83", "166 (Ga3) 1.84 2.10 4.86 4.61 5.00 4.87 0.89", "167 (GaZn2) 1.83 1.94 4.06 3.81 4.20 4.06 0.63"], "mean_size_of_C_Q_MHz": {"all": {"r²SCAN": 4.83, "LAK": 4.51, "HSE06": 5.01, "semicore r²SCAN": 4.84}, "the 87 with 3 metals": {"r²SCAN": 5.05, "LAK": 4.7, "HSE06": 5.23, "semicore r²SCAN": 5.06}, "the 7 with 4 metals": {"r²SCAN": 2.53, "LAK": 2.39, "HSE06": 2.62, "semicore r²SCAN": 2.54}}}, "run_times": ["r²SCAN ground state, with core levels and field gradients, in VASP (168 atoms): 736 s on 16 vCPUs (AMD EPYC).", "LAK ground state, with core levels and field gradients, in VASP (168 atoms): 845 s on 16 vCPUs (AMD EPYC).", "HSE06 ground state, with core levels and field gradients, in VASP (168 atoms): 3,161 s on 16 vCPUs (AMD EPYC).", "semicore r²SCAN ground state, with core levels and field gradients, in VASP (168 atoms): 2,046 s on 16 vCPUs (Intel Xeon)."]}